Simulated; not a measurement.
{"material": "amorphous SiO₂/largely crystalline HfO₂ with an oxide layer of 75% Ba and 25% Pb", "family": "dipole layers between amorphous silica and largely crystalline hafnia", "design": {"dopant": "Pb", "codopant": "Ba", "share": 75}, "added_cations_1e14_per_cm2": {"Ba": 5.44, "Pb": 1.81}, "method": "Learned potentials made this structure. NEP89 quenched the two films, and PET-MAD relaxed them, and then, with every mass set to 25 u, melted the middle of the stack at 5000 K, held it at 3200 K for 4.5 ps, cooled it to 1400 K in 9 ps and then to 100 K, and relaxed it. r²SCAN at 500 eV (PAW, Γ point, dipole correction) then relaxed it for up to 12 steps, towards 0.12 eV/Å. Atoms tagged 0 stayed where the potentials put them, and those tagged 2 moved as one body. The undoped stacks' and crystalline oxides' values were calculated beforehand in the DFT code, with the same PAW files. A threshold shift is the vacuum step of a blank, which is the same stack with a layer of HfO₂, less this stack's.", "check_against_measurements": "This method missed its check: for six elements, differences between mean shifts were 0.32 V off, where 0.25 was allowed and predicting no change gives 0.44. That supports a large change's direction, and not its size. The other quantities are unchecked. No measured shift was compared for Ba. No measured shift was compared for Pb.", "limits": "There is no silicon channel, gate metal or fixed charge, and the layer was put at the interface by hand. The potentials have no explicit long-range electrostatics. PET-MAD's energies favour large dipoles more than r²SCAN's do, so it probably exaggerates differences between layers. The slab's free faces can set its gap. The melt's height is fixed by an assumed volume for each oxide, which the added thickness mostly repeats.", "note": "This is one small glass. Its step scatters from glass to glass by 0.6 to 1.2 V, depending on the layer, so only the mean of many is a prediction. A state's shares are as the DFT code divides it among the atoms, and another division would give other shares.", "zero_of_the_shifts": "The blank only adds HfO₂ to HfO₂, which should shift nothing, yet its vacuum step lies 0.26 ± 0.05 V from that of the stack with no layer, for an unknown cause. So the zero of these shifts is unsure by about that much, and those from the blank were mostly more negative than the measured ones.", "threshold_shift_of_all_cells_V": {"mean": -1.368, "standard_error": 0.085, "cells": 128, "mean_from_the_stack_with_no_layer": -1.103}, "r2SCAN": {"vacuum_step_hafnia_less_silica_eV": 0.016, "slab_gap_eV": 3.912, "highest_filled_state_shares": {"Si": 0.0, "O": 0.93, "Hf": 0.06, "Ba": 0.0, "Pb": 0.0}, "lowest_empty_state_shares": {"Si": 0.27, "O": 0.65, "Hf": 0.01, "Ba": 0.05, "Pb": 0.03}, "threshold_shift_V": -1.257, "largest_force_left_eV_per_angstrom": 0.925, "dopants": {"Ba": {"effective_coordination_number": 4.67, "oxygen_bond_angstrom": 2.657, "share_of_its_oxygens_on_Si": 0.58, "share_of_its_oxygens_on_Hf": 0.42}, "Pb": {"effective_coordination_number": 3.51, "oxygen_bond_angstrom": 2.293, "share_of_its_oxygens_on_Si": 0.43, "share_of_its_oxygens_on_Hf": 0.57}}, "Si_O_Si_bridges": 42, "oxygens_on_one_Si": 12, "O_O_bonds": 0}, "structure_from_the_learned_potentials": {"cell_angstrom": [10.5, 10.5, 30.0], "elements": "Si Si O O O O Si Si O Si Si Si O O Si O O O O O Si Si Si O Si Si O O Si Si O Si O O O O O Si Si O O O O O O O O O O O Si O Si O O O Si O O O Si O O O O O O O O Si Si O O O O O Hf Hf Hf O O O Hf O O O O O Hf O Hf O Hf O O O O Hf O O Hf O Hf Hf Hf O O Hf Hf O Hf O O O O O Hf O O O O O Hf Hf Hf O Hf O Hf O O O O O O Hf O O O O O Hf O Hf O O O Ba Ba Pb Pb O Ba O O Ba O Ba O Ba", "tags": "1110111010001000001010101001111100010000111001100100101001011110011001011121111112121222212121211222122211121122221211122121211222111122222211211111111111111111", "positions_angstrom": [[4.57, 7.383, 12.214], [8.027, 1.121, 9.412], [2.025, 5.792, 9.839], [2.651, 1.291, 7.421], [6.981, 3.267, 16.306], [8.373, 8.166, 12.985], [7.473, 3.141, 17.838], [8.625, 1.405, 6.312], [4.004, 5.874, 12.347], [2.862, 2.906, 7.352], [1.826, 6.92, 8.704], [10.411, 3.842, 6.262], [7.778, 1.626, 18.244], [6.499, 3.457, 7.585], [7.624, 4.631, 7.629], [4.256, 3.054, 6.43], [7.015, 5.874, 6.805], [8.949, 10.359, 5.889], [6.334, 9.773, 12.119], [7.37, 8.236, 5.763], [9.415, 1.124, 12.235], [3.783, 0.12, 7.459], [2.265, 4.182, 10.027], [3.461, 9.398, 6.427], [7.165, 8.439, 11.956], [7.291, 8.768, 8.97], [8.755, 1.414, 7.955], [5.935, 4.344, 11.126], [10.274, 3.875, 11.522], [7.341, 3.953, 10.401], [2.535, 7.202, 15.377], [4.57, 4.359, 12.053], [2.096, 7.242, 5.558], [6.136, 8.044, 8.079], [7.091, 1.838, 5.825], [0.024, 10.442, 12.566], [9.135, 4.276, 7.175], [0.604, 6.722, 6.046], [6.324, 7.329, 6.616], [3.176, 3.6, 8.81], [4.298, 8.166, 13.611], [2.317, 10.268, 11.176], [7.17, 2.409, 9.924], [7.843, 4.937, 9.193], [9.776, 2.42, 5.68], [7.76, 8.166, 10.399], [1.662, 8.33, 9.541], [1.421, 3.504, 6.845], [3.222, 7.095, 7.881], [8.659, 4.08, 11.347], [3.409, 7.758, 6.403], [8.639, 8.682, 8.01], [2.995, 8.504, 14.559], [4.869, 7.239, 5.894], [3.88, 8.164, 10.952], [10.0, 7.893, 5.781], [8.78, 8.806, 6.362], [2.325, 1.12, 13.496], [7.026, 10.352, 9.217], [6.441, 4.14, 18.74], [1.665, 10.435, 12.685], [3.388, 9.773, 15.466], [0.737, 3.622, 10.195], [5.224, 0.85, 7.234], [3.758, 9.966, 8.92], [0.365, 5.062, 12.398], [3.198, 3.792, 11.294], [0.204, 5.249, 5.425], [0.657, 6.54, 7.663], [2.963, 9.215, 10.124], [5.748, 2.313, 6.713], [9.068, 0.855, 10.642], [0.916, 4.191, 19.057], [6.334, 9.638, 20.99], [7.962, 2.449, 24.57], [0.332, 7.626, 18.867], [1.052, 7.236, 16.966], [4.975, 4.243, 20.362], [5.637, 7.673, 20.393], [3.924, 8.955, 20.226], [8.87, 3.994, 18.238], [2.712, 5.954, 24.563], [9.706, 7.803, 20.467], [10.404, 2.452, 24.512], [10.103, 2.711, 15.544], [7.964, 5.948, 24.565], [2.705, 9.453, 24.567], [10.357, 7.705, 22.556], [9.108, 7.701, 24.142], [1.096, 9.301, 20.864], [6.521, 9.449, 23.042], [6.34, 2.307, 20.936], [9.109, 0.698, 24.144], [1.097, 6.219, 20.99], [7.635, 4.196, 22.753], [2.763, 7.464, 18.082], [2.088, 2.965, 16.933], [3.856, 0.7, 24.143], [5.108, 0.699, 22.558], [7.637, 0.697, 22.756], [10.033, 3.972, 20.452], [5.108, 7.698, 22.556], [3.856, 7.702, 24.14], [3.858, 4.201, 24.144], [0.163, 0.689, 20.314], [7.795, 7.78, 19.75], [8.077, 6.459, 16.971], [1.272, 5.954, 23.036], [7.484, 0.837, 20.064], [6.39, 5.802, 20.918], [6.522, 5.948, 23.041], [7.636, 7.7, 22.754], [5.108, 4.2, 22.559], [10.359, 0.7, 22.557], [3.752, 4.15, 18.773], [10.404, 5.953, 24.51], [2.378, 7.484, 20.091], [5.683, 0.498, 19.013], [3.802, 2.514, 20.642], [2.386, 7.704, 22.748], [2.387, 0.704, 22.751], [9.074, 9.962, 20.197], [6.521, 2.446, 23.042], [0.208, 3.713, 17.176], [1.269, 9.454, 23.037], [9.117, 5.749, 20.261], [4.457, 0.567, 20.502], [10.4, 9.454, 24.512], [1.272, 2.452, 23.039], [2.71, 2.453, 24.568], [1.163, 2.45, 20.923], [6.14, 7.156, 12.06], [0.566, 5.429, 16.323], [9.101, 2.164, 20.548], [5.146, 9.449, 24.51], [9.109, 4.198, 24.14], [5.152, 2.449, 24.516], [5.154, 5.953, 24.516], [7.957, 9.45, 24.575], [2.386, 4.202, 22.753], [3.93, 6.245, 20.481], [2.397, 2.662, 19.067], [10.358, 4.198, 22.554], [7.625, 5.998, 18.767], [8.211, 1.307, 13.271], [5.733, 6.984, 18.492], [0.48, 1.519, 18.532], [1.12, 0.535, 16.199], [1.907, 3.679, 14.061], [8.289, 3.412, 14.474], [4.301, 9.46, 17.75], [0.076, 8.674, 16.129], [8.178, 8.419, 15.629], [4.7, 3.504, 13.382], [1.848, 8.955, 13.423], [5.198, 0.904, 13.486], [3.008, 0.675, 18.954], [4.52, 5.443, 16.864], [10.384, 2.47, 12.347], [10.432, 7.536, 11.803]]}, "structure_after_r2SCAN": {"cell_angstrom": [10.5, 10.5, 30.0], "elements": "Si Si O O O O Si Si O Si Si Si O O Si O O O O O Si Si Si O Si Si O O Si Si O Si O O O O O Si Si O O O O O O O O O O O Si O Si O O O Si O O O Si O O O O O O O O Si Si O O O O O Hf Hf Hf O O O Hf O O O O O Hf O Hf O Hf O O O O Hf O O Hf O Hf Hf Hf O O Hf Hf O Hf O O O O O Hf O O O O O Hf Hf Hf O Hf O Hf O O O O O O Hf O O O O O Hf O Hf O O O Ba Ba Pb Pb O Ba O O Ba O Ba O Ba", "tags": "1110111010001000001010101001111100010000111001100100101001011110011001011121111112121222212121211222122211121122221211122121211222111122222211211111111111111111", "positions_angstrom": [[4.583, 7.367, 12.137], [8.053, 1.093, 9.408], [2.072, 5.803, 9.838], [2.651, 1.291, 7.421], [7.318, 1.885, 15.956], [8.301, 8.058, 13.072], [7.847, 1.69, 17.469], [8.625, 1.405, 6.312], [4.019, 5.861, 12.27], [2.862, 2.906, 7.352], [1.826, 6.92, 8.704], [10.411, 3.842, 6.262], [8.23, 0.157, 17.757], [6.499, 3.457, 7.585], [7.624, 4.631, 7.629], [4.256, 3.054, 6.43], [7.015, 5.874, 6.805], [8.949, 10.359, 5.889], [6.364, 9.749, 12.061], [7.37, 8.236, 5.763], [9.486, 1.083, 12.138], [3.783, 0.12, 7.459], [2.287, 4.192, 10.03], [3.461, 9.398, 6.427], [7.182, 8.402, 11.97], [7.291, 8.768, 8.97], [8.755, 1.414, 7.955], [5.963, 4.318, 11.108], [10.312, 3.845, 11.469], [7.372, 3.937, 10.402], [2.485, 6.762, 14.821], [4.607, 4.345, 12.041], [2.096, 7.242, 5.558], [6.136, 8.044, 8.079], [7.091, 1.838, 5.825], [0.066, 10.41, 12.58], [9.135, 4.276, 7.175], [0.604, 6.722, 6.046], [6.324, 7.329, 6.616], [3.176, 3.6, 8.81], [4.316, 8.179, 13.527], [2.267, 10.28, 11.053], [7.226, 2.392, 9.926], [7.843, 4.937, 9.193], [9.776, 2.42, 5.68], [7.783, 8.177, 10.396], [1.638, 8.332, 9.5], [1.421, 3.504, 6.845], [3.222, 7.095, 7.881], [8.696, 4.055, 11.338], [3.409, 7.758, 6.403], [8.639, 8.682, 8.01], [2.891, 8.226, 14.335], [4.869, 7.239, 5.894], [3.863, 8.148, 10.896], [10.0, 7.893, 5.781], [8.78, 8.806, 6.362], [2.499, 0.868, 13.47], [7.026, 10.352, 9.217], [6.83, 2.647, 18.408], [1.723, 10.328, 12.586], [2.906, 9.257, 15.57], [0.746, 3.66, 10.11], [5.224, 0.85, 7.234], [3.758, 9.966, 8.92], [0.411, 4.988, 12.38], [3.226, 3.764, 11.284], [0.204, 5.249, 5.425], [0.657, 6.54, 7.663], [2.942, 9.193, 10.082], [5.748, 2.313, 6.713], [9.147, 0.773, 10.56], [1.201, 2.917, 18.804], [6.739, 8.272, 20.554], [8.32, 1.095, 24.148], [0.687, 6.382, 18.493], [1.295, 6.614, 16.543], [5.348, 2.729, 19.913], [5.969, 6.342, 19.845], [4.318, 7.697, 19.869], [9.211, 2.531, 17.979], [3.07, 4.6, 24.142], [10.053, 6.38, 20.09], [10.762, 1.098, 24.091], [10.266, 2.486, 15.203], [8.322, 4.594, 24.143], [3.064, 8.099, 24.145], [10.716, 6.351, 22.134], [9.467, 6.347, 23.721], [1.502, 7.994, 20.485], [6.88, 8.095, 22.62], [6.631, 0.914, 20.489], [9.468, -0.656, 23.723], [1.466, 5.013, 20.556], [7.993, 2.842, 22.331], [3.055, 6.752, 17.626], [2.025, 1.969, 16.611], [4.214, -0.654, 23.721], [5.466, -0.655, 22.136], [7.995, -0.657, 22.335], [10.296, 2.507, 20.102], [5.466, 6.344, 22.134], [4.214, 6.348, 23.718], [4.216, 2.847, 23.722], [0.492, -0.744, 19.958], [8.18, 6.371, 19.278], [9.001, 4.852, 16.737], [1.63, 4.6, 22.615], [7.846, -0.608, 19.65], [6.662, 4.461, 20.447], [6.88, 4.594, 22.62], [7.994, 6.346, 22.333], [5.466, 2.845, 22.138], [10.717, -0.654, 22.135], [4.135, 2.662, 18.31], [10.763, 4.599, 24.088], [2.713, 6.361, 19.647], [6.1, -0.84, 18.579], [4.061, 1.173, 20.271], [2.744, 6.35, 22.326], [2.745, -0.651, 22.329], [9.421, 8.525, 19.774], [6.879, 1.092, 22.621], [0.49, 3.229, 16.899], [1.628, 8.1, 22.616], [9.449, 4.353, 19.939], [4.853, -0.736, 20.086], [10.758, 8.1, 24.09], [1.631, 1.098, 22.618], [3.069, 1.099, 24.146], [1.443, 1.084, 20.511], [6.139, 7.128, 11.957], [1.44, 4.729, 16.094], [9.39, 0.717, 20.147], [5.505, 8.095, 24.088], [9.467, 2.844, 23.718], [5.511, 1.095, 24.094], [5.513, 4.599, 24.094], [8.315, 8.095, 24.153], [2.745, 2.848, 22.331], [4.264, 5.043, 19.679], [2.615, 1.311, 18.63], [10.717, 2.844, 22.132], [8.0, 4.512, 18.444], [8.271, 1.355, 13.126], [6.285, 5.648, 17.866], [0.971, -0.075, 18.215], [0.43, -0.102, 15.704], [2.018, 3.352, 13.841], [8.376, 3.292, 14.518], [4.471, 8.548, 17.109], [-0.131, 7.797, 15.881], [8.041, 7.136, 16.011], [4.768, 3.516, 13.391], [1.824, 8.772, 13.181], [5.674, 0.89, 13.694], [3.484, -0.572, 18.517], [4.308, 4.482, 16.73], [10.491, 2.394, 12.183], [10.352, 7.433, 11.909]]}, "run_times": ["melt and quench of 2 cells with the learned potential PET-MAD, 64 runs (160 atoms): 2,989 to 5,808 s each on 4 vCPUs (AMD EPYC, Intel Xeon).", "r²SCAN relaxation, 128 runs (160 atoms): 133 to 1,210 s each on 16 vCPUs (AMD EPYC, Intel Xeon).", "HSE06 single point, 4 runs (160 atoms): 426 to 1,100 s each on 16 vCPUs (AMD EPYC, Intel Xeon)."]}